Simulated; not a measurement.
{"formula": "CoSbS", "space_group": "Pmn2_1", "property": "relaxed structure and formation energy", "method": {"name": "r²SCAN", "program": "dft", "known_error": "On compounds other than oxides and halides in our tests, it missed measured formation enthalpies by 0.06 eV per atom and volumes by 1.6% on average. Its competing phases and elements may have used any of our builds. Put on one zero, their energies agreed within 0.13 meV per atom in nine of ten, but about one magnetic run in fifty ended in another state."}, "notes": ["A learned potential took the relaxation's first steps, and DFT finished it. No distortion of lower symmetry was looked for, except any that an order of spins or orbitals brings, so the crystal may be unstable against one.", "The values with spin–orbit coupling rest on a further run, with no atom moved. All the others leave it out.", "The hull is built from a list of measured and predicted phases of these elements, in the same method. Most of those were relaxed by a learned potential and then loosely by DFT, which in a few left the potential's cell as it was.", "In our tests the cohesive energies of 22 transition metals missed by 0.4 eV per atom on average, and a compound carries its elements' errors in proportion.", "A real form can lie above another if it is made at high pressure or temperature. DFT can also misrank two forms, as r²SCAN puts rutile above anatase, and hcp Co above bcc."], "caution": "Some of these results are doubtful; see the notes after them.", "values": {"formation_energy_eV_per_atom": -0.36, "energy_above_hull_meV_per_atom": 10, "cohesive_energy_eV_per_atom": 3.77, "band_gap_eV": 0.0, "states_at_fermi_level_per_eV_per_atom": 0.04, "unenhanced_sommerfeld_coefficient_mJ_per_K2_per_mol_of_atoms": 0.1, "density_g_per_cm3": 6.92, "volume_Å3_per_atom": 17.02, "magnetic_order": "none", "formation_energy_with_spin_orbit_eV_per_atom": -0.358, "band_gap_with_spin_orbit_eV": 0.0, "states_at_fermi_level_with_spin_orbit_per_eV_per_atom": 0.04, "dimensions_of_bonding": 3, "is_polar": true, "nearest_neighbours_Å": {"Co–S": 2.29, "Co–Sb": 2.47}, "neighbours": {"Co": "3 S (1 at 2.29 and 2 at 2.35 Å) and 3 Sb (1 at 2.47 and 2 at 2.48 Å)", "Sb": "3 Co (1 at 2.47 and 2 at 2.48 Å) and 1 S at 2.54 Å [1 more S at 3.19 Å]", "S": "3 Co (1 at 2.29 and 2 at 2.35 Å) and 1 Sb at 2.54 Å [SCo₃Sb tetrahedron, angles 101 to 121°]"}, "shortest_distances_of_other_pairs_Å": {"Sb–Sb": 3.44, "Co–Co": 3.62}, "lowest_mixture_of_other_formulas": [{"formula": "Co3S4", "space_group": "Fd-3m", "share_of_atoms": 0.583, "formation_energy_eV_per_atom": -0.541, "structure_is_from": "the Materials Project"}, {"formula": "CoSb3", "space_group": "Im-3", "share_of_atoms": 0.333, "formation_energy_eV_per_atom": -0.142, "structure_is_from": "the Materials Project"}, {"formula": "Sb", "share_of_atoms": 0.083}], "energy_above_that_mixture_meV_per_atom": 3}, "measured": ["Measured at an unlisted temperature: a = 3.608 Å, b = 4.873 Å and c = 5.852 Å (The Canadian Mineralogist 13, 188, 1975; COD 9004093). The relaxed volume is 0.8% smaller. In the measured cell, the relaxed fractional coordinates put every atom within 0.03 Å of its measured place.", "Measured on CoSbS (Pbca): band gap 0.69 eV (undoped, from high-temperature resistivity, Arrhenius fit of resistivity).", "Measured: density 6.87 g/cm³ (marcasite type, 298 K, ordered, mineral costibite, X-ray density).", "Measured: density 6.89 g/cm³ (costibite, calculated from X-ray cell).", "Measured on CoSbS (Pbca): optical gap 0.62 eV (roughly, below 200 K, by extrapolating the optical absorption edge, on a single crystal).", "Measured: volume 17.15 Å³/atom (diffraction)."], "structure": {"cell": {"a": 3.624, "b": 4.844, "c": 5.817}, "sites": [["Co", "2a", 0, 0.2199, 0], ["Sb", "2a", 0, 0.4638, 0.3736], ["S", "2a", 0, 0.0433, 0.6351]], "relaxed_in": "r²SCAN", "before_relaxation": {"source": "a measured one from the Crystallography Open Database", "space_group": "Pmn2_1", "cell": {"a": 3.608, "b": 4.873, "c": 5.852}, "sites": [["Co", "2a", 0, 0.2194, 0], ["Sb", "2a", 0, 0.4588, 0.374], ["S", "2a", 0, 0.046, 0.6337]]}}, "notes_on_the_results": {"notes": ["The states at the Fermi level are averaged over about 0.1 eV. Its bands overlap so little that this average may be what gives it most of them, so they and the Sommerfeld coefficient are only rough.", "Through its 3 S, Co shares corners with 6 Co (Co–S–Co 101 to 121°). That count leaves out Sb.", "The formation energy is relative to ferromagnetic fcc Co (lower in r²SCAN than its usual form), rhombohedral Sb and orthorhombic S₈.", "The crystal lies 10 meV per atom above another structure of this formula, a measured one (COD 9004094) in space group Pbca. That structure has a formation energy of −0.370 eV per atom and 16.8 Å³ per atom, and is listed with 24 atoms in its primitive cell. On its own mesh of k-points, that structure's gap is 0.7 eV in r²SCAN (a full calculation, which looks between those k-points, may find it up to 1 eV narrower, or closed).", "The relaxed crystal is itself among the listed phases, one from the Materials Project, and the Materials Project or the COD lists a sample in its space group.", "No lower state came from starting with parallel or opposed spins.", "It has no gap, as the valence and conduction bands overlap, by at least 0.03 eV.", "With spin–orbit coupling it has no gap, as the valence and conduction bands overlap by at least 0.05 eV. Without it there is none, as they overlap by at least 0.03 eV. The two overlaps come from different k-points, so a change in them needn't all be the coupling's.", "Its bands, in r²SCAN, touch or overlap only slightly, and that functional can close a real gap."]}, "run_times": {"relaxation_and_ground_state": ["r²SCAN single point, 15 runs: from 10 s (6 atoms, 90 k-points, spin-polarised) to 35 s (12 atoms, 150 k-points, spin-polarised, light settings) on 4 vCPUs (AMD EPYC), summing to 5.3 min.", "r²SCAN single point, 3 runs (12 atoms, spin-polarised, light settings): from 10 s to 12 s (both of those: 160 k-points) on 16 vCPUs (AMD EPYC), summing to 33 s.", "r²SCAN relaxation, 2 runs (6 atoms): 14 s (200 k-points, 6 steps) and 14 s (360 k-points, 2 steps) on 4 vCPUs (AMD EPYC).", "r²SCAN relaxation, 3 runs (12 atoms): from 9 s (180 k-points, 2 steps) to 26 s (105 k-points, spin-polarised, 8 steps) on 16 vCPUs (AMD EPYC), summing to 55 s.", "r²SCAN single point with band energies, 2 runs (6 atoms, 420 k-points): 11 s (bands at 370 k-points) and 20 s (bands at 1,117 k-points) on 16 vCPUs (AMD EPYC).", "r²SCAN single point with band energies (6 atoms, 420 k-points, bands at 11 k-points): 11 s on 4 vCPUs (AMD EPYC).", "r²SCAN single point with density of states (6 atoms, 250 k-points, 2,000-point k-mesh for the density of states): 25 s on 4 vCPUs (AMD EPYC).", "r²SCAN+SOC single point with density of states (6 atoms, 250 k-points, 2,000-point k-mesh for the density of states): 36 s on 16 vCPUs (AMD EPYC).", "r²SCAN+SOC single point with band energies (6 atoms, 250 k-points, bands at 15 k-points): 13 s on 16 vCPUs (AMD EPYC).", "Together these used 70 vCPU-minutes."]}}